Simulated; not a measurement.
{"formula": "La2RuAuN", "space_group": "P4/mmm", "property": "relaxed structure and formation energy", "method": {"name": "r²SCAN", "program": "dft", "known_error": "On compounds other than oxides and halides in our tests, it missed measured formation enthalpies by 0.06 eV per atom and volumes by 1.6% on average. Its competing phases and elements may have used any of our builds. Put on one zero, their energies agreed within 0.13 meV per atom in nine of ten, but about one magnetic run in fifty ended in another state."}, "notes": ["A learned potential took the relaxation's first steps, and DFT finished it. No distortion of lower symmetry was looked for, except any that an order of spins or orbitals brings, so the crystal may be unstable against one.", "The values with spin–orbit coupling rest on a further run, with no atom moved. All the others leave it out.", "The hull is built from a list of measured and predicted phases of these elements, in the same method. Most of those were relaxed by a learned potential and then loosely by DFT, which in a few left the potential's cell as it was.", "In our tests the cohesive energies of 22 transition metals missed by 0.4 eV per atom on average, and a compound carries its elements' errors in proportion.", "The states at the Fermi level are averaged over about 0.1 eV.", "The formation energy is relative to double hcp La, hcp Ru, fcc Au and N₂ molecules.", "Our list of phases has no other structure of this formula, so none was compared."], "values": {"formation_energy_eV_per_atom": -0.903, "energy_above_hull_meV_per_atom": 70, "cohesive_energy_eV_per_atom": 5.38, "band_gap_eV": 0.0, "states_at_fermi_level_per_eV_per_atom": 0.4, "unenhanced_sommerfeld_coefficient_mJ_per_K2_per_mol_of_atoms": 0.95, "density_g_per_cm3": 9.17, "volume_Å3_per_atom": 21.36, "magnetic_order": "none", "formation_energy_with_spin_orbit_eV_per_atom": -0.905, "band_gap_with_spin_orbit_eV": 0.0, "states_at_fermi_level_with_spin_orbit_per_eV_per_atom": 0.42, "dimensions_of_bonding": 3, "is_polar": false, "nearest_neighbours_Å": {"Ru–N": 1.92, "La–N": 2.64, "La–Au": 3.26}, "neighbours": {"La": "2 N at 2.64 Å (180° apart), 4 Ru at 3.26 Å, 4 Au at 3.26 Å and 6 La (4 at 3.73 and 2 at 3.84 Å)", "Ru": "2 N at 1.92 Å (180° apart) and 8 La at 3.26 Å", "Au": "8 La at 3.26 Å", "N": "2 Ru at 1.92 Å (180° apart) and 4 La at 2.64 Å [NRu₂La₄ octahedron]"}, "shortest_distances_of_other_pairs_Å": {"Ru–Au": 3.73, "Ru–Ru": 3.84, "Au–Au": 3.84}, "lowest_mixture_of_other_formulas": [{"formula": "LaAu", "space_group": "Cmcm", "share_of_atoms": 0.4, "formation_energy_eV_per_atom": -0.9, "structure_is_from": "the Materials Project"}, {"formula": "LaN", "space_group": "I4mm", "share_of_atoms": 0.4, "formation_energy_eV_per_atom": -1.531, "structure_is_from": "our own calculations"}, {"formula": "Ru", "share_of_atoms": 0.2}], "energy_above_that_mixture_meV_per_atom": 70}, "structure": {"cell": {"a": 5.275, "c": 3.838}, "sites": [["La", "2e", 0, 0.5, 0.5], ["Ru", "1a", 0, 0, 0], ["Au", "1c", 0.5, 0.5, 0], ["N", "1b", 0, 0, 0.5]], "relaxed_in": "r²SCAN", "before_relaxation": {"source": "a calculated one from the Alexandria database", "space_group": "P4/mmm", "cell": {"a": 5.271, "c": 3.879}, "sites": [["La", "2e", 0, 0.5, 0.5], ["Ru", "1a", 0, 0, 0], ["Au", "1c", 0.5, 0.5, 0], ["N", "1b", 0, 0, 0.5]]}}, "notes_on_the_results": {"notes": ["The LaN in the mixture lies 12 meV per atom below a measured form, which is in space group Fm-3m (COD 1537959).", "No lower state came from starting with parallel or opposed spins."]}, "run_times": {"relaxation_and_ground_state": ["The learned potential PET-MAD, first guess at the structure, which DFT may not use (5 atoms): 10 s on 4 vCPUs (AMD EPYC).", "r²SCAN single point, 12 runs: from 11 s (5 atoms, 300 k-points, light settings) to 52 s (10 atoms, 192 k-points, spin-polarised, light settings) on 4 vCPUs (Intel Xeon), summing to 4.6 min.", "r²SCAN relaxation (5 atoms, 350 k-points, 4 steps): 20 s on 4 vCPUs (Intel Xeon).", "r²SCAN single point with band energies (5 atoms, 432 k-points, bands at 213 k-points): 33 s on 4 vCPUs (Intel Xeon).", "r²SCAN single point with density of states (5 atoms, 250 k-points, 2,000-point k-mesh for the density of states): 27 s on 4 vCPUs (Intel Xeon).", "r²SCAN+SOC single point with density of states (5 atoms, 250 k-points, 2,000-point k-mesh for the density of states): 34 s on 16 vCPUs (Intel Xeon).", "Together these used 33 vCPU-minutes."]}}